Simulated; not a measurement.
{"formula": "KZnF3", "space_group": "Pm-3m", "property": "the elastic constants, and the bulk, shear and Young's moduli", "method": {"name": "small strains, starting from the crystal as relaxed in vdW-DF2", "program": "VASP 6.6.1", "run_in": "vdW-DF2", "as_run": ["VASP strained the relaxed crystal, in vdW-DF2."], "in_general": "The cell is strained slightly along each independent direction, its atoms are relaxed, and the elastic constants are read from the stresses, in the ground state's own method and magnetic order. The moduli are Hill's means for a dense polycrystal at 0 K. They say how a perfect crystal gives at first, and nothing of when it yields or breaks. Our DFT code, VASP or ABINIT gives the forces and stresses, and our own scripts fit the constants to them. Outside our DFT code they also relax the atoms, and they correct VASP's stress for its cutoff."}, "notes": ["VASP strained the relaxed crystal, in vdW-DF2."], "structure": {"cell": {"a": 4.161}, "sites": [["K", "1a", 0, 0, 0], ["Zn", "1b", 0.5, 0.5, 0.5], ["F", "3c", 0, 0.5, 0.5]], "relaxed_in": "vdW-DF2", "starting_structure": "a measured one from the Crystallography Open Database"}, "values": {"bulk_modulus_in_GPa": 70, "shear_modulus_in_GPa": 32, "Young's_modulus_in_GPa": 84}, "notes_on_the_results": {"notes": ["Elastic constants in GPa (atoms relaxed under strains of about 1%): C₁₁ = 115, C₁₂ = 47.2, C₄₄ = 31.2.", "A polycrystal, by Hill's mean: bulk modulus 69.9 GPa, shear modulus 32.3 GPa, Young's modulus 83.9 GPa, Poisson's ratio 0.30."]}, "run_times": {"this_calculation": ["The learned potential PET-OMat, finite-difference Hessian to precondition DFT's relaxation, 2 runs (5 atoms): 1 s each on 4 vCPUs (AMD EPYC).", "VASP, vdW-DF2 relaxation in a fixed cell for the elastic constants, 2 runs (5 atoms, 256 k-points, 1 step): 26 to 35 s each on 16 vCPUs (AMD EPYC).", "Together these used 16 vCPU-minutes."]}}